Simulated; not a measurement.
{"formula": "SrFePoO6", "space_group": "C2", "property": "band gap", "method": {"name": "HSE06, without phonons or spin–orbit coupling, but for the values that name the coupling", "program": "dft", "known_error": "In our tests on 44 magnetic insulators of 3d metals, HSE06 missed the measured gap, mostly an edge of absorption, by 0.7 eV on average, and was usually too wide."}, "notes": ["The least direct gap is taken within one spin.", "That is with the moments along c, and is only an estimate, since a magnet's band edges may be other states in the two methods.", "Coordinates of k are in the reciprocal axes of the conventional cell.", "The remaining notes are on the crystal's structure and ground state.", "Nearly all the compounds of Po from which the hull is built are copies of like elements' compounds, so a missing competing phase is likelier than usual.", "r²SCAN+U can choose the wrong magnetic order, or give one to a crystal that really has none."], "caution": "The crystal's structure or ground state is in some doubt; see the notes after the results.", "values": {"band_gap_eV": 1.88, "gap_type": "between opposite spins", "valence_top_at": "zone-boundary point k = (0, 0, 0.5)", "conduction_bottom_at": "Γ", "least_direct_gap_eV": 1.98, "least_direct_gap_at": "zone-boundary point k = (0, 1, 0.5)", "band_gap_with_spin_orbit_eV": 1.88, "sizes_of_the_largest_moments_within_atomic_spheres_μB": {"Fe": 3.33, "O": 0.12}}, "structure": {"cell": {"a": 5.414, "b": 8.913, "c": 5.409, "beta": 91.96}, "sites": [["Sr", "2a", 0, 0, 0], ["Fe", "2b", 0, 0.6738, 0.5], ["Po", "2b", 0, 0.3331, 0.5], ["O", "4c", 0.1209, 0.5177, 0.7026], ["O", "4c", 0.1788, 0.8147, 0.6951], ["O", "4c", 0.1927, 0.1947, 0.7243]], "relaxed_in": "r²SCAN+U (U = 2.5 eV on Fe)", "starting_structure": "a guess, made by putting other elements into another crystal's structure, with its cell estimated from like compounds, by learned potentials and a fit to DFT's volumes"}, "ground_state": {"method": "r²SCAN+U", "program": "dft", "energy_above_hull_meV_per_atom": 71, "band_gap_eV": 0.74, "band_gap_with_spin_orbit_eV": 0.74, "magnetic_order": "ferromagnetic"}, "notes_on_the_results": {"notes": ["The valence top is in the majority spin, and the conduction bottom in the other.", "Spin–orbit coupling doesn't change the gap in r²SCAN+U on this structure, and so is taken not to change HSE06's.", "The coupling changes the ground state's gap by at most a third, and on average narrows its direct gaps by under a third of the least one, so the bands are taken not to be inverted by it.", "The remaining notes are on the crystal's structure and ground state.", "The crystal's relaxation began in space group P312 with 9 atoms in the primitive cell, and didn't keep that symmetry."]}, "run_times": {"this_property": ["HSE06 single point with band energies (9 atoms, 63 k-points, bands at 6 k-points, spin-polarised): 70 s on 16 vCPUs (Intel Xeon)."]}}